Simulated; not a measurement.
{"formula": "Tl2TeO3", "space_group": "P2_1/c", "property": "point defect", "of": {"defect": "Cl on O's site", "site": ["O", "4e", 0.1142, 0.7006, 0.3424]}, "method": {"name": "DD-RSH-CAM supercell at one k-point, with the atoms held where r²SCAN+rVV10 left them after a search in PBEsol, and corrected for its size", "program": "VASP 6.6.1, with our DFT code for the band gap and the permittivities, and pydefect 0.10.1 for the correction", "known_error": "Seventeen donors' levels were 0.19 eV from measured ones on average, but the six deeper than 0.1 eV were 0.4 off and the worst 1.7."}, "notes": ["VASP then ran DD-RSH-CAM on four of the defect's structures and on the perfect cell, with the atoms held. Those are the states that were stable in r²SCAN or might become so, and the hybrid hasn't tested any other charge. The valence-band top is the perfect cell's highest level, moved by r²SCAN's step from its k-point to the true top, and the gap of 3.5 eV is DD-RSH-CAM's by our DFT code. These values leave out spin–orbit coupling, which narrows the ground state's gap by 0.10 eV. DD-RSH-CAM's share of exact exchange falls from 100% at short range to 18% at long range, which is the inverse of the crystal's electronic permittivity, and is half way between at 0.4 Å.", "Only the nearest neighbours are listed, so longer bonds may be left out.", "In our tests on nine oxides of Zn, Cd or main-group metals, DD-RSH-CAM's gap was always wider than the measured one, by 0.7 eV on average. So this gap may be too wide, and levels may lie nearer one edge or both than is given.", "The remaining notes are on the crystal's structure and ground state.", "The gap in r²SCAN+rVV10 is typically 20 to 30% too narrow, by our tests."], "caution": "Some of these results are doubtful; see the notes after them.", "values": {"host_band_gap_eV": 3.55, "stable_charges": null, "transition_levels": [{"charges": "+1/-1", "above_valence_band_eV": null, "below_conduction_band_eV": null}]}, "structure": {"cell": {"a": 8.877, "b": 4.824, "c": 11.693, "beta": 109.48}, "sites": [["Tl", "4e", 0.0044, 0.2348, 0.3854], ["Tl", "4e", 0.3079, 0.2305, 0.1884], ["Te", "4e", 0.3339, 0.7494, 0.4291], ["O", "4e", 0.1142, 0.7006, 0.3424], ["O", "4e", 0.3312, 0.1384, 0.4265], ["O", "4e", 0.4078, 0.6956, 0.2976]], "relaxed_in": "r²SCAN+rVV10", "starting_structure": "a calculated one from the Materials Cloud three-dimensional crystals database, as copied in the data set Massive Atomic Diversity"}, "ground_state": {"method": "r²SCAN+rVV10", "program": "our DFT code", "energy_above_hull_meV_per_atom": 0, "magnetic_order": "none"}, "notes_on_the_results": {"notes": ["Charges from +1 to −1 were calculated, in a supercell of 48 atoms whose images lie 9.6 Å apart. There, at one mean-value k-point, away from Γ, VASP relaxed twelve defect structures with PBEsol, and then, with r²SCAN+rVV10, the best at each charge that the defect held. A relaxation stops, often at its first step in the second functional, once it is predicted to gain under 4 meV more in the first or 8 meV in the second, and that gain is counted. One that runs out of steps may have up to 50 meV left. The size correction (after Kumagai and Oba) uses a static permittivity of 17 to 20 by axis. Of three sites it is on the one that is lowest at a charge of +1, by 0.13 and 0.73 eV in PBEsol. Its other charges were started only there, and on another site its levels may differ.", "As the Fermi level rises through the gap, the defect's charge seems to go from +1 to −1. (+1/−1) isn't settled: at a charge of 0, the study in r²SCAN, with self-interaction taken out, traps its electron, and the hybrid binds it less than that study does, and by under 0.6 eV if at all, on a structure from that study. Whatever that state's energy, the charges +1 and −1 cross 2.93 eV above the valence-band top and 0.62 eV below the conduction-band bottom, so the donor level is at least that deep. The charge of −1 may not be stable at all, since the state at a charge of 0 may lie lower.", "Counting from the valence-band top, the study from r²SCAN+rVV10's energies, in HSE06's gap of 3.1 eV, has (+1/−1) at 2.41 eV. That puts (+1/−1) 0.68 eV below HSE06's conduction-band bottom.", "At a charge of +1, it has 1 Te at 2.69 Å, 3 Tl at 2.83 to 3.02 Å and 2 O at 3.11 Å, where O had 1 Te at 1.89 Å, 3 Tl at 2.52 to 2.86 Å and 2 O at 2.82 Å, and one Te atom has moved 0.7 Å away from the defect's site. At a charge of −1, it has 4 Tl at 2.69 to 3.21 Å, 1 Te at 3.09 Å and 2 O at 3.16 Å, where O had 1 Te at 1.89 Å, 3 Tl at 2.52 to 2.86 Å and 1 O at 2.82 Å, and lies 0.7 Å off the site, and 2 O atoms have moved 0.7 to 0.9 Å off their sites.", "At a charge of +1, DD-RSH-CAM leaves a force of 0.9 eV/Å, net of any in the perfect cell, on an atom, so that state might gain up to some tenths of an eV by relaxing.", "These further numbers aren't settled. A state at a charge of 0 isn't counted, since a carrier is bound less than in r²SCAN with its self-interaction taken out. If it is counted, then by DD-RSH-CAM's own states, at +1, 0 and −1, the metastable (+1/0) lies 0.31 eV below the conduction-band bottom."]}, "run_times": {"this_property": ["Our DFT code, r²SCAN DFPT permittivity and Born charges with their ground state (24 atoms, 36 k-points, further k-points of its own for the field's response): 2.1 min on 4 vCPUs (Intel Xeon 6975P-C).", "Our DFT code, RPA@r²SCAN dielectric matrix at one q-point with its ground state (24 atoms, 2 k-points, 1,969 empty bands, 150 eV screening cutoff): 1.8 min on 16 vCPUs (AMD EPYC).", "Our DFT code, DD-RSH-CAM single point (24 atoms, 18 k-points): 2.0 min on 16 vCPUs (AMD EPYC).", "Our DFT code, DD-RSH-CAM's screened stand-in single point with band energies (24 atoms, 18 k-points, bands at 2 k-points): 3.2 min on 16 vCPUs (AMD EPYC).", "Our DFT code, r²SCAN single point (24 atoms, 18 k-points): 15 s on 4 vCPUs (AMD EPYC).", "Our DFT code, r²SCAN single point (24 atoms, 96 k-points): 14 s on 16 vCPUs (AMD EPYC).", "Our DFT code, r²SCAN single point with band energies, 4 runs (24 atoms, 18 k-points): from 8 s (bands at 15 k-points) to 21 s (bands at 74 k-points) on 16 vCPUs (AMD EPYC), summing to 54 s.", "Our DFT code, HSE06 single point with band energies (24 atoms, 18 k-points, bands at 2 k-points): 3.0 min on 16 vCPUs (AMD EPYC).", "Our DFT code, r²SCAN single point with band energies (24 atoms, 50 k-points, bands at 4 k-points): 27 s on 4 vCPUs (Intel Xeon Platinum 8175M).", "Our DFT code, r²SCAN DFPT Γ-point phonons, permittivity and Born charges with their ground state (24 atoms, 36 k-points, further k-points of its own for the field's response): 2.1 min on 16 vCPUs (Intel Xeon 6975P-C).", "pydefect, finite-size charge corrections, 20 runs: 2 to 5 s each on 4 vCPUs (AMD EPYC), summing to 60 s.", "Its runs, timed or not, include those on the perfect crystal, and the semilocal search for the defect's structures."]}}